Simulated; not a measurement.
{"material": "amorphous Ti₀.₈Al₀.₂O₁.₆₃N₀.₁₈ on GaN", "family": "amorphous insulators on GaN and silicon carbide", "design": {"channel": "GaN", "host": "Ti", "guest": "Al", "share": 0.2, "nitrogen": 0.1}, "what": "one cell of amorphous Ti₀.₈Al₀.₂O₁.₆₃N₀.₁₈", "formula": "Al8Ti32N8O64", "method": "Quenched from the melt with the learned potential PET-MAD, which also gave the vibrations, and relaxed with its cell in r²SCAN (our DFT code). The gap with vibrations is from one snapshot, so its difference from the gap at rest is noisy. A gap is at Γ. It passes over one filled level for every 20 anions, and up to as many empty ones that are spread over fewer than ten atoms. The optical permittivity is from r²SCAN in VASP.", "check_against_measurements": {"summary": "Barriers for holes were compared with 18 photoemission values from three groups, mostly of simple oxides on GaN. A change of insulator within one group's values was 0.63 eV off, against 1.03 eV for predicting no change, but among the metal oxides alone it was hardly better than predicting no change. Barriers for electrons failed the same check (1.6 eV off, no better than no change), and oxynitrides, the interface's own dipole and the other properties are unchecked.", "properties": {"barrier for holes": {"bar": "missed, with an error in a change of 0.63 eV, where 0.5 was allowed and predicting no change gives 1.03", "least_change_taken_as_resolved": "0.65 eV"}}, "failed": {"barrier for electrons": "an error in a change of 1.63 eV, against a bar of 0.50 and 1.60 for predicting no change"}}, "known_limit": "Against 12 measured cases on GaN and SiC, ten of this method's conduction edges were within about 0.8 eV, as often high as low. MgO's was about 3 eV too low, and that of an oxide of Al and Ti 1.5 eV too high. So a change in the barrier for electrons between insulators was no better than predicting none.", "caveats": ["By our own rule, a cell is partly crystallised if its cations' strongest Bragg peak is over half a perfect crystal's. Glassy ones have 0.15 to 0.4 of it, and some lie between.", "The hybrid's gaps of these glasses can miss those of real films by about 2 eV either way. Silica's is 9.9 eV against a measured 8.9 (Afanas'ev and Stesmans, 2000), and MgO's barriers on GaN are 2.3 eV for holes and 0.1 for electrons, against a measured 1.2 and 2.8 (Supardan and colleagues, 2019)."], "quench_ps": 14.7, "partly_crystallised": false, "gap_ev": {"r2scan": 3.033, "hse06": 4.134, "dielectric_dependent_pbe0": 4.55, "dielectric_dependent_pbe0_with_vibrations": 4.119}, "cations": {"Al": {"anions_around": 4.5, "median_bond_angstrom": 1.805}, "Ti": {"anions_around": 5.219, "median_bond_angstrom": 1.94}}, "largest_force_left_ev_angstrom": 0.049, "structure_from_learned_potential": {"lattice_angstrom": [[11.286, 0.0, 0.0], [0.0, 11.286, 0.0], [0.0, 0.0, 11.286]], "sites_fractional": [["Al", 0.7338, 0.2518, 0.0201], ["O", 0.7772, 0.882, 0.6041], ["Ti", 0.3786, 0.8323, 0.1342], ["O", 0.1873, 0.9752, 0.5564], ["Ti", 0.6516, 0.6316, 0.3381], ["Ti", 0.4459, 0.2776, 0.5898], ["Al", 0.8194, 0.308, 0.2424], ["O", 0.2186, 0.4512, 0.64], ["O", 0.7957, 0.5645, 0.8548], ["N", 0.9866, 0.0188, 0.7452], ["O", 0.0417, 0.4405, 0.0207], ["Ti", 0.9776, 0.9602, 0.9127], ["Ti", 0.0919, 0.3586, 0.6439], ["O", 0.8042, 0.1505, 0.2889], ["O", 0.7611, 0.3316, 0.4011], ["O", 0.9688, 0.9721, 0.4863], ["O", 0.6244, 0.7884, 0.7557], ["Ti", 0.7765, 0.7098, 0.8041], ["O", 0.9016, 0.4411, 0.2433], ["Al", 0.5461, 0.3741, 0.1858], ["O", 0.8862, 0.256, 0.1002], ["O", 0.1283, 0.1289, 0.3831], ["Al", 0.8466, 0.0481, 0.1599], ["Ti", 0.567, 0.0613, 0.0388], ["O", 0.0891, 0.6483, 0.6652], ["O", 0.1102, 0.8755, 0.94], ["O", 0.3219, 0.7093, 0.2366], ["O", 0.5941, 0.4302, 0.8371], ["O", 0.7578, 0.4046, 0.6503], ["O", 0.2011, 0.8295, 0.7478], ["Ti", 0.3165, 0.8933, 0.6271], ["Ti", 0.4846, 0.3455, 0.8976], ["O", 0.4905, 0.4276, 0.5652], ["O", 0.3469, 0.6526, 0.6955], ["O", 0.9805, 0.7426, 0.4708], ["Ti", 0.4459, 0.497, 0.4258], ["Ti", 0.8222, 0.4373, 0.5132], ["O", 0.9262, 0.7834, 0.8268], ["Ti", 0.8869, 0.0091, 0.6123], ["O", 0.9771, 0.4114, 0.5414], ["N", 0.0187, 0.1307, 0.9374], ["O", 0.689, 0.3345, 0.1505], ["Ti", 0.1431, 0.0462, 0.2418], ["Al", 0.2576, 0.9065, 0.8793], ["O", 0.6478, 0.0081, 0.4232], ["O", 0.3409, 0.4699, 0.8684], ["Al", 0.6167, 0.8747, 0.6282], ["Ti", 0.2318, 0.1319, 0.5012], ["Ti", 0.0921, 0.8654, 0.46], ["Ti", 0.2334, 0.6089, 0.5927], ["O", 0.0878, 0.6064, 0.2377], ["Ti", 0.9798, 0.5386, 0.1486], ["N", 0.3738, 0.0743, 0.6135], ["O", 0.1317, 0.8929, 0.3153], ["Ti", 0.4677, 0.0676, 0.7598], ["Ti", 0.7206, 0.1657, 0.4356], ["Ti", 0.084, 0.7289, 0.8032], ["O", 0.5027, 0.6548, 0.8944], ["Ti", 0.484, 0.0346, 0.4923], ["O", 0.6959, 0.7847, 0.4139], ["O", 0.3633, 0.063, 0.3842], ["O", 0.4026, 0.9068, 0.7772], ["O", 0.811, 0.147, 0.5607], ["O", 0.3186, 0.2781, 0.497], ["N", 0.2968, 0.5724, 0.4286], ["O", 0.5603, 0.998, 0.8877], ["O", 0.5889, 0.0279, 0.661], ["O", 0.5557, 0.0458, 0.2177], ["N", 0.5167, 0.6438, 0.4413], ["O", 0.1666, 0.6137, 0.8911], ["O", 0.7742, 0.9151, 0.2168], ["O", 0.2358, 0.3158, 0.9889], ["O", 0.73, 0.0996, 0.0616], ["O", 0.2473, 0.7741, 0.5111], ["Ti", 0.828, 0.7354, 0.5118], ["O", 0.5914, 0.2288, 0.9525], ["O", 0.7822, 0.58, 0.4277], ["Ti", 0.6355, 0.8987, 0.2985], ["Ti", 0.3516, 0.6338, 0.8603], ["O", 0.4223, 0.1292, 0.0564], ["O", 0.5337, 0.8815, 0.0705], ["O", 0.7018, 0.7713, 0.9559], ["O", 0.4458, 0.2702, 0.248], ["O", 0.8062, 0.6568, 0.6451], ["O", 0.4561, 0.3927, 0.0599], ["O", 0.8725, 0.9238, 0.0302], ["O", 0.0037, 0.0513, 0.1796], ["O", 0.2412, 0.0602, 0.8371], ["O", 0.8889, 0.6667, 0.0985], ["O", 0.5595, 0.2006, 0.4956], ["Ti", 0.3094, 0.3203, 0.1333], ["Ti", 0.4033, 0.1085, 0.2216], ["O", 0.8141, 0.3163, 0.8956], ["N", 0.0722, 0.3333, 0.8096], ["O", 0.1302, 0.2009, 0.6242], ["N", 0.3477, 0.7958, 0.9694], ["Ti", 0.1718, 0.4359, 0.9038], ["O", 0.6689, 0.7155, 0.2025], ["Ti", 0.7859, 0.7857, 0.0924], ["Ti", 0.9705, 0.285, 0.962], ["Ti", 0.1056, 0.1362, 0.7908], ["Al", 0.2338, 0.5851, 0.2747], ["N", 0.4665, 0.8657, 0.5373], ["O", 0.5572, 0.4866, 0.2929], ["O", 0.2679, 0.4493, 0.2084], ["O", 0.2414, 0.1823, 0.1947], ["Al", 0.7461, 0.4275, 0.8035], ["O", 0.4791, 0.842, 0.2957], ["O", 0.2969, 0.9649, 0.1692], ["Ti", 0.5297, 0.8185, 0.9092], ["Ti", 0.3939, 0.7484, 0.4088], ["O", 0.4455, 0.2415, 0.7597]]}, "structure_after_r2scan": {"lattice_angstrom": [[11.211, 0.011, -0.091], [0.011, 11.259, -0.095], [-0.091, -0.095, 11.318]], "sites_fractional": [["Al", 0.7339, 0.2543, 0.0292], ["O", 0.7814, 0.8642, 0.6076], ["Ti", 0.3825, 0.8274, 0.1314], ["O", 0.1874, 0.9768, 0.5573], ["Ti", 0.6475, 0.636, 0.3292], ["Ti", 0.4484, 0.2817, 0.5958], ["Al", 0.8215, 0.3172, 0.2526], ["O", 0.2091, 0.453, 0.6369], ["O", 0.8, 0.5639, 0.8445], ["N", 0.9816, 0.016, 0.7437], ["O", 0.0429, 0.4436, 0.0245], ["Ti", 0.9742, 0.9612, 0.9121], ["Ti", 0.084, 0.3594, 0.6472], ["O", 0.8085, 0.1585, 0.2954], ["O", 0.7617, 0.3418, 0.4111], ["O", 0.9665, 0.967, 0.4881], ["O", 0.6206, 0.778, 0.7443], ["Ti", 0.7745, 0.7071, 0.7923], ["O", 0.905, 0.4489, 0.2448], ["Al", 0.5431, 0.3723, 0.1911], ["O", 0.889, 0.2609, 0.1072], ["O", 0.1293, 0.1288, 0.3829], ["Al", 0.8462, 0.0539, 0.17], ["Ti", 0.5702, 0.0599, 0.0389], ["O", 0.0863, 0.6559, 0.6587], ["O", 0.1086, 0.8737, 0.9338], ["O", 0.3275, 0.7047, 0.2327], ["O", 0.5926, 0.4329, 0.8552], ["O", 0.7448, 0.394, 0.6599], ["O", 0.2074, 0.8283, 0.7453], ["Ti", 0.3188, 0.8976, 0.6271], ["Ti", 0.4814, 0.345, 0.9047], ["O", 0.4914, 0.432, 0.5715], ["O", 0.3482, 0.6453, 0.6928], ["O", 0.9824, 0.7362, 0.4594], ["Ti", 0.4491, 0.5033, 0.4327], ["Ti", 0.8103, 0.4581, 0.5363], ["O", 0.923, 0.7814, 0.8162], ["Ti", 0.8815, 0.0035, 0.6121], ["O", 0.964, 0.4203, 0.5539], ["N", 0.0131, 0.1318, 0.9362], ["O", 0.6887, 0.3374, 0.1592], ["Ti", 0.1438, 0.0425, 0.2439], ["Al", 0.2569, 0.9086, 0.8771], ["O", 0.6519, 0.0156, 0.4218], ["O", 0.3392, 0.4674, 0.8705], ["Al", 0.6181, 0.8658, 0.6195], ["Ti", 0.2316, 0.133, 0.5048], ["Ti", 0.0925, 0.8622, 0.4593], ["Ti", 0.2305, 0.6102, 0.5893], ["O", 0.0902, 0.6169, 0.2359], ["Ti", 0.9806, 0.5442, 0.1499], ["N", 0.3792, 0.0755, 0.6164], ["O", 0.1336, 0.8906, 0.3161], ["Ti", 0.4861, 0.0669, 0.7589], ["Ti", 0.7255, 0.1789, 0.4427], ["Ti", 0.0835, 0.7317, 0.7998], ["O", 0.5027, 0.6535, 0.8902], ["Ti", 0.4876, 0.0384, 0.4938], ["O", 0.6973, 0.7884, 0.4105], ["O", 0.367, 0.0644, 0.3841], ["O", 0.4068, 0.9141, 0.7793], ["O", 0.8159, 0.1482, 0.5665], ["O", 0.3177, 0.2774, 0.5044], ["N", 0.2971, 0.5733, 0.4269], ["O", 0.5757, 0.9961, 0.886], ["O", 0.6007, 0.0217, 0.6574], ["O", 0.5583, 0.0449, 0.2153], ["N", 0.5192, 0.65, 0.4449], ["O", 0.1637, 0.6132, 0.8856], ["O", 0.7776, 0.916, 0.215], ["O", 0.2334, 0.3125, 0.9876], ["O", 0.7333, 0.1018, 0.0673], ["O", 0.2489, 0.7759, 0.5112], ["Ti", 0.8304, 0.7275, 0.5015], ["O", 0.5895, 0.2274, 0.9621], ["O", 0.7782, 0.5815, 0.4111], ["Ti", 0.6395, 0.9052, 0.2985], ["Ti", 0.3504, 0.6315, 0.8563], ["O", 0.4206, 0.121, 0.0547], ["O", 0.5377, 0.8789, 0.0647], ["O", 0.7039, 0.7661, 0.9434], ["O", 0.4441, 0.267, 0.2492], ["O", 0.8068, 0.6281, 0.6247], ["O", 0.4507, 0.3909, 0.066], ["O", 0.8688, 0.9202, 0.0226], ["O", 0.0037, 0.049, 0.1781], ["O", 0.2319, 0.0603, 0.8359], ["O", 0.8898, 0.6684, 0.0904], ["O", 0.5624, 0.205, 0.5028], ["Ti", 0.3045, 0.3164, 0.1336], ["Ti", 0.4035, 0.1054, 0.2203], ["O", 0.8103, 0.3174, 0.9044], ["N", 0.0663, 0.3356, 0.812], ["O", 0.1257, 0.2016, 0.625], ["N", 0.3492, 0.7963, 0.9646], ["Ti", 0.168, 0.4371, 0.907], ["O", 0.6722, 0.7134, 0.1936], ["Ti", 0.784, 0.7853, 0.0849], ["Ti", 0.9687, 0.2868, 0.968], ["Ti", 0.099, 0.1366, 0.7889], ["Al", 0.2355, 0.5846, 0.2724], ["N", 0.4665, 0.8683, 0.5338], ["O", 0.5498, 0.4891, 0.2949], ["O", 0.2583, 0.4448, 0.2081], ["O", 0.2404, 0.1754, 0.1918], ["Al", 0.7413, 0.4247, 0.8112], ["O", 0.486, 0.8383, 0.2923], ["O", 0.2998, 0.958, 0.1718], ["Ti", 0.5288, 0.8175, 0.9035], ["Ti", 0.3955, 0.751, 0.4066], ["O", 0.4571, 0.2402, 0.7628]]}, "run_times": ["r²SCAN and HSE06 on the channel's crystal in our DFT code (4 atoms): 11 s on 16 vCPUs (Intel Xeon).", "melt, quench and vibrations of the glass with PET-MAD, 6 runs (112 atoms): 1,138 to 1,196 s each on 4 vCPUs (Intel Xeon).", "r²SCAN relaxation of the glass in our DFT code, 6 runs (112 atoms): 337 to 763 s each on 16 vCPUs (AMD EPYC, Intel Xeon).", "levels of the glass in our DFT code, once with HSE06 and twice with dielectric-dependent PBE0, 6 runs (112 atoms): 339 to 1,018 s each on 16 vCPUs (AMD EPYC).", "melt and quench of the insulator on the channel with PET-MAD, 10 runs (289 atoms): 732 to 1,384 s each on 16 vCPUs (AMD EPYC, Intel Xeon).", "r²SCAN relaxation of the stack in our DFT code, 10 runs (379 atoms): 357 to 1,357 s each on 16 vCPUs (AMD EPYC, Intel Xeon)."]}